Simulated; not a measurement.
{"formula": "Li2PbThSe4", "space_group": "P2/m", "property": "effective masses", "method": {"name": "r²SCAN+rVV10 without spin–orbit coupling or phonons, as the bare bands' conductivity masses, averaged over each edge's carriers at 300 K", "program": "The DFT code and BoltzTraP2 26.3.1", "known_error": "We have no test on the bands of thorium, whose masses depend strongly on the functional."}, "notes": ["A carrier's mass is the harmonic mean over directions.", "The distance to the next band is the least at one k-point, among the states within 0.1 eV of the edge.", "In reality an actinide's 5f bands are much changed by spin–orbit coupling and by correlation, which are left out, so the figures for any edge that is made of them are only a rough guide.", "Coordinates of k are in the reciprocal axes of the conventional cell."], "caution": "The crystal's structure or ground state is in some doubt; see the notes after the results.", "structure": {"cell": {"a": 6.873, "b": 4.225, "c": 7.35, "beta": 110.06}, "sites": [["Li", "1a", 0, 0, 0], ["Li", "1f", 0, 0.5, 0.5], ["Pb", "1e", 0.5, 0.5, 0], ["Th", "1g", 0.5, 0, 0.5], ["Se", "2m", 0.2367, 0, 0.731], ["Se", "2n", 0.2395, 0.5, 0.2582]], "relaxed_in": "r²SCAN+rVV10", "starting_structure": "a calculated one from the Alexandria database"}, "values": {"electron_mass_mₑ": 0.9, "electron_masses_by_direction_mₑ": {"along [101]": 0.6, "along b": 0.65, "at 3° from [10−1]": 7.1}, "electron_density_of_states_mass_mₑ": 1.3, "effective_density_of_conduction_states_at_300_K_per_cm3": 3.6e+19, "conduction_bottom_at": "Γ", "distance_to_the_next_conduction_band_eV": 0.46, "hole_mass_mₑ": 0.67, "hole_masses_by_direction_mₑ": {"at 19° from the normal to the ab plane": 0.4, "along b": 0.59, "at 19° from a": 3.5}, "hole_density_of_states_mass_mₑ": 1.9, "effective_density_of_valence_states_at_300_K_per_cm3": 6.6e+19, "valence_top_at": "near k = (0.03, 0.11, −0.51)", "distance_to_the_next_valence_band_eV": 0.58}, "ground_state": {"method": "r²SCAN+rVV10", "program": "dft", "energy_above_hull_meV_per_atom": 39, "magnetic_order": "none"}, "notes_on_the_results": {"notes": ["The remaining notes are on the crystal's structure and ground state.", "Spin–orbit coupling narrows the gap in r²SCAN+rVV10 little, if at all. In our tests on such compounds of Pb, Bi or Po, that gap was typically 20 to 30% narrower than HSE06's, which may itself be too wide."]}, "run_times": {"this_property": ["r²SCAN+rVV10 single point with band energies, 2 runs (8 atoms, 48 k-points): 11 s (bands at 1 k-point) and 16 s (bands at 78 k-points) on 4 vCPUs (Intel Xeon).", "r²SCAN+rVV10 single point with band energies, 4 runs (8 atoms, 48 k-points): from 5 s (bands at 262 k-points) to 11 s (bands at 320 k-points) on 16 vCPUs, summing to 33 s.", "BoltzTraP2, band interpolation and Boltzmann transport (8 atoms, 2 bands, 585 irreducible k-points): 6 s on 4 vCPUs (AMD EPYC).", "Together these used 11 vCPU-minutes."]}}